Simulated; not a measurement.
{"formula": "Sr2AgZn4Ga3", "space_group": "P-4m2", "property": "relaxed structure and formation energy", "method": {"name": "r²SCAN", "program": "dft", "known_error": "On alloys and other crystals with few anions or none in our tests, it missed measured formation enthalpies by 0.05 eV per atom and volumes by 1.5% on average. Its competing phases and elements may have used any of our builds. Put on one zero, their energies agreed within 0.13 meV per atom in nine of ten, but about one magnetic run in fifty ended in another state."}, "notes": ["A learned potential took the relaxation's first steps, and DFT finished it. No distortion of lower symmetry was looked for, except any that an order of spins or orbitals brings, so the crystal may be unstable against one.", "The hull is built from a list of measured and predicted phases of these elements, in the same method. Most of those were relaxed by a learned potential and then loosely by DFT, which in a few left the potential's cell as it was.", "In our tests the cohesive energies of 22 transition metals missed by 0.4 eV per atom on average, and a compound carries its elements' errors in proportion.", "The states at the Fermi level are averaged over about 0.1 eV.", "A label such as Zn1 counts that element's sites, in the structure's order.", "The formation energy is relative to fcc Sr (ferromagnetic in r²SCAN, unlike the real metal; the moments lower that metal by about 8 meV per Sr atom), fcc Ag, hcp Zn and α-Ga.", "Our list of phases has no other structure of this formula, so none was compared."], "values": {"formation_energy_eV_per_atom": -0.353, "energy_above_hull_meV_per_atom": 32, "cohesive_energy_eV_per_atom": 2.44, "band_gap_eV": 0.0, "states_at_fermi_level_per_eV_per_atom": 0.44, "unenhanced_sommerfeld_coefficient_mJ_per_K2_per_mol_of_atoms": 1.03, "density_g_per_cm3": 6.1, "volume_Å3_per_atom": 20.53, "magnetic_order": "none", "dimensions_of_bonding": 3, "is_polar": false, "nearest_neighbours_Å": {"Zn–Ga": 2.53, "Ag–Zn": 2.6, "Sr–Ga": 3.36}, "neighbours": {"Sr": "6 Ga (4 at 3.36 and 2 at 3.46 Å), 8 Zn (4 at 3.38 and 4 at 3.42 Å) and 2 Ag at 3.46 Å", "Ag": "4 Zn at 2.60 Å, 4 Ga at 3.12 Å and 4 Sr at 3.46 Å [distorted cuboctahedron]", "Zn1 and Zn2": "4 Ga at 2.60 Å, 4 Zn at 3.12 Å and 4 Sr at 3.42 Å [distorted cuboctahedron]", "Zn3": "3 Ga (1 at 2.53 and 2 at 2.60 Å), 2 Ag at 2.60 Å and 4 Sr at 3.38 Å", "Ga1": "4 Zn at 2.60 Å, 4 Ag at 3.12 Å and 4 Sr at 3.46 Å [distorted cuboctahedron]", "Ga2": "5 Zn (1 at 2.53 and 4 at 2.60 Å) and 4 Sr at 3.36 Å"}, "lowest_mixture_of_other_formulas": [{"formula": "SrGa2", "space_group": "P6/mmm", "share_of_atoms": 0.45, "formation_energy_eV_per_atom": -0.602, "structure_is_from": "the Materials Project"}, {"formula": "Sr4Zn51", "space_group": "R-3", "share_of_atoms": 0.425, "formation_energy_eV_per_atom": -0.219, "structure_is_from": "the Materials Project"}, {"formula": "SrAg5", "space_group": "P6/mmm", "share_of_atoms": 0.106, "formation_energy_eV_per_atom": -0.181, "structure_is_from": "the Materials Project"}, {"formula": "SrAg8Zn4", "space_group": "I4/mmm", "share_of_atoms": 0.019, "formation_energy_eV_per_atom": -0.135, "structure_is_from": "OQMD"}], "energy_above_that_mixture_meV_per_atom": 32}, "structure": {"cell": {"a": 4.414, "c": 10.536}, "sites": [["Sr", "2g", 0, 0.5, 0.2525], ["Ag", "1a", 0, 0, 0], ["Zn", "1c", 0.5, 0.5, 0.5], ["Zn", "1d", 0, 0, 0.5], ["Zn", "2g", 0, 0.5, 0.8699], ["Ga", "1b", 0.5, 0.5, 0], ["Ga", "2g", 0, 0.5, 0.6298]], "relaxed_in": "r²SCAN", "before_relaxation": {"source": "a calculated one from the Alexandria database", "space_group": "P-4m2", "cell": {"a": 4.486, "c": 10.575}, "sites": [["Sr", "2g", 0, 0.5, 0.2536], ["Ag", "1a", 0, 0, 0], ["Zn", "1c", 0.5, 0.5, 0.5], ["Zn", "1d", 0, 0, 0.5], ["Zn", "2g", 0, 0.5, 0.8691], ["Ga", "1b", 0.5, 0.5, 0], ["Ga", "2g", 0, 0.5, 0.6295]]}}, "notes_on_the_results": {"notes": ["No lower state came from starting with parallel spins."]}, "run_times": {"relaxation_and_ground_state": ["The learned potential PET-MAD, first guess at the structure, which DFT may not use (10 atoms): 14 s on 4 vCPUs (AMD EPYC).", "r²SCAN single point, 5 runs (10 atoms): from 12 s (64 k-points, spin-polarised) to 28 s (432 k-points) on 4 vCPUs (AMD EPYC), summing to 1.7 min.", "r²SCAN relaxation, 2 runs (10 atoms, 5 steps): 10 s (196 k-points) and 21 s (432 k-points) on 16 vCPUs (AMD EPYC).", "r²SCAN single point with band energies (10 atoms, 256 k-points, bands at 121 k-points): 13 s on 16 vCPUs (AMD EPYC).", "Together these used 19 vCPU-minutes."]}}